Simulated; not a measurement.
{"formula": "TbTiGe", "space_group": "I4/mmm", "property": "magnetic moments under pressure", "method": {"name": "r²SCAN, from cells of slightly less and more volume with the shape and atoms relaxed, at 0 K", "program": "our DFT code", "known_error": "In our tests of r²SCAN on three strongly magnetic metals, the net moment's fall with pressure was within 12% of the measured one in two of them, but three times too small in YFe₂, and in 29 crystals whose d ln m/d ln V was 1 or more, another meta-GGA found no magnetic order in half, and typically differed by a factor of two in the rest; none of those tests used our PAW files with 4f in the core."}, "notes": ["The remaining notes are on the crystal's structure and ground state.", "Tb is calculated as trivalent, with its 4f electrons held in the core, so their moment and levels are left out. Its PAW file is pslibrary's, regenerated with an added f projector that was set by agreement with VASP.", "r²SCAN can give a metal moments that are too large, or that the real one lacks, and can choose the wrong order."], "values": {"log_moment_slope_with_log_volume": 0.4, "hydrostatic_bulk_modulus_GPa": 90.3}, "structure": {"cell": {"a": 4.062, "c": 15.448}, "sites": [["Tb", "4e", 0, 0, 0.1744], ["Ti", "4c", 0, 0.5, 0], ["Ge", "4e", 0, 0, 0.3779]], "relaxed_in": "r²SCAN", "starting_structure": "a calculated one from the Materials Project"}, "ground_state": {"method": "r²SCAN", "program": "our DFT code", "energy_above_hull_meV_per_atom": 0, "magnetic_order_without_4f_moments": "ferromagnetic"}, "notes_on_the_results": {"notes": ["With 2% less and more volume (steps of 0.02 in ln V), and the shape and atoms relaxed, in the same magnetic order, the pressure changes by +1.88 and −1.73 GPa, which is a bulk modulus of 90.3 GPa. Each 1% of volume changes a by 0.35% and c by 0.30%.", "The integral of the spin density's size, which is 0.69 μB per atom, changes by −0.84% when squeezed and by +0.75% when stretched, so d ln m/d ln V is 0.40. The net moment changes by −0.008 and +0.006 μB per formula unit."]}, "run_times": {"this_property": ["Our DFT code, r²SCAN relaxation in a fixed cell, 5 runs (6 atoms, 800 k-points, spin-polarised): from 14 s (1 step) to 28 s (4 steps) on 16 vCPUs (AMD EPYC), summing to 98 s."]}}